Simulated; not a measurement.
{"formula": "K2Li2CeO4", "space_group": "C2/m", "property": "effective masses", "method": {"name": "r²SCAN without spin–orbit coupling or phonons, as the bare bands' conductivity masses, averaged over each edge's carriers at 300 K", "program": "The DFT code and BoltzTraP2 26.3.1"}, "notes": ["A carrier's mass is the harmonic mean over directions.", "The distance to the next band is the least at one k-point, among the states within 0.1 eV of the edge.", "A density-of-states mass gives the effective density of states at 300 K, and can lie under the conductivity mass where a band isn't parabolic.", "Values are capped at 50 mₑ. A heavier mass is only rough, and the interpolation's noise can make it far too light.", "Coordinates of k are in the reciprocal axes of the conventional cell.", "The remaining notes are on the crystal's structure and ground state.", "The gap in r²SCAN is typically 20 to 30% too narrow, by our tests."], "caution": "Some of these results are doubtful; see the notes after them.", "values": {"electron_mass_mₑ": 28, "electron_masses_by_direction_mₑ": {"along b": 10, "along c": "over 50", "normal to the bc plane": "over 50"}, "electron_density_of_states_mass_mₑ": 20, "effective_density_of_conduction_states_at_300_K_per_cm3": 2.2e+21, "conduction_bottom_at": "Γ", "distance_to_the_next_conduction_band_eV": 0.2, "hole_mass_mₑ": 4.4, "hole_masses_by_direction_mₑ": {"at 2° from the normal to the bc plane": 3.5, "along b": 3.6, "at 2° from c": 8.9}, "hole_density_of_states_mass_mₑ": 7.3, "effective_density_of_valence_states_at_300_K_per_cm3": 4.9e+20, "valence_top_at": "zone-boundary point k = (0.5, 0.5, −0.5)", "distance_to_the_next_valence_band_eV": 0.04}, "structure": {"cell": {"a": 12.412, "b": 3.508, "c": 6.395, "beta": 111.86}, "sites": [["K", "4i", 0.14, 0, 0.5682], ["Li", "4i", 0.3167, 0, 0.0175], ["Ce", "2a", 0, 0, 0], ["O", "4i", 0.1941, 0, 0.1368], ["O", "4i", 0.4815, 0, 0.2143]], "relaxed_in": "r²SCAN", "starting_structure": "a calculated one from the Alexandria database"}, "ground_state": {"method": "r²SCAN", "program": "dft", "energy_above_hull_meV_per_atom": 23, "magnetic_order": "none"}, "notes_on_the_results": {"notes": ["Electrons, whose edge lies at Γ: 10.5 mₑ along b, 110 along c and 580 normal to the bc plane, with a harmonic mean of 28.4. Their density-of-states mass, with all bands and valleys, is 19.9 mₑ. At the edge's own wavevector, the next band lies 0.22 eV higher. Among the states within 0.1 eV of the edge, that vertical distance falls to about 0.20 eV.", "The conduction band may be cerium's 4f, which r²SCAN misplaces."], "on_the_method": {"known_error": "We have no test on bands as narrow as its electrons' and holes', whose masses depend strongly on the functional, and whose real carriers often hop as small polarons."}}, "run_times": {"this_property": ["r²SCAN single point with band energies, 2 runs (9 atoms, 80 k-points): 11 s (bands at 87 k-points) and 19 s (bands at 121 k-points) on 4 vCPUs (Intel Xeon).", "r²SCAN single point with band energies, 3 runs (9 atoms, 80 k-points): from 9 s (bands at 310 k-points) to 19 s (bands at 320 k-points) on 16 vCPUs (Intel Xeon), summing to 37 s.", "BoltzTraP2, band interpolation and Boltzmann transport (9 atoms, 8 bands, 478 irreducible k-points): 14 s on 4 vCPUs (AMD EPYC).", "Together these used 13 vCPU-minutes."]}}